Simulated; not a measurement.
{"formula": "Rb2TlNpBr6", "space_group": "P2_1/c", "property": "effective masses", "method": {"name": "r²SCAN+rVV10 without spin–orbit coupling or phonons, as the bare bands' conductivity masses, averaged over each edge's carriers at 300 K", "program": "The DFT code and BoltzTraP2 26.3.1"}, "notes": ["A carrier's mass is the harmonic mean over directions.", "The distance to the next band is the least at one k-point, among the states within 0.1 eV of the edge.", "A density-of-states mass is that of one band with both spins which would hold as many carriers.", "Spin–orbit coupling splits a degenerate valence top, and can make the holes' density-of-states mass lighter.", "The moments are held in their order, which a real crystal may have lost at 300 K. Another order, even of nearly the same energy, can halve or double a heavy mass.", "Values are capped at 50 mₑ. A heavier mass is only rough, and the interpolation's noise can make it far too light.", "In reality an actinide's 5f bands are much changed by spin–orbit coupling and by correlation, which are left out, so the figures for any edge that is made of them are only a rough guide.", "Coordinates of k are in the reciprocal axes of the conventional cell.", "The remaining notes are on the crystal's structure and ground state.", "A partly filled 5f shell has several states in r²SCAN, and a calculation can end in one that is up to 0.1 eV per atom above the lowest, with another gap and another ranking of the magnetic orders.", "The ground state's moments on neptunium are the spins alone, without the orbital moments that spin–orbit coupling brings. The real moments on neptunium, and their order, may be quite different, or they may vanish.", "r²SCAN puts the filled 5f levels of neptunium too high and the empty ones too low, so the real gap may be much wider than r²SCAN's, as it was by 1.5 to 2 eV in our tests of three dioxides.", "With spin–orbit coupling a gap in r²SCAN+rVV10 is usually too narrow, so it needn't be nearer the real one than the gap without.", "r²SCAN+rVV10 can choose the wrong magnetic order, or give one to a crystal that really has none."], "caution": "Some of these results are doubtful; see the notes after them.", "structure": {"cell": {"a": 7.646, "b": 8.715, "c": 13.314, "beta": 121.83}, "sites": [["Rb", "4e", 0.2042, 0.0952, 0.7495], ["Tl", "2a", 0, 0, 0], ["Np", "2d", 0.5, 0, 0.5], ["Br", "4e", 0.1337, 0.1688, 0.4456], ["Br", "4e", 0.2808, 0.7101, 0.4347], ["Br", "4e", 0.3963, 0.0515, 0.2609]], "relaxed_in": "r²SCAN+rVV10", "starting_structure": "a calculated one from the Alexandria database"}, "values": {"electron_mass_mₑ": "over 50", "electron_masses_by_direction_mₑ": {"along b": "over 50", "at 8° from a": "over 50", "at 8° from the normal to the ab plane": "over 50"}, "electron_density_of_states_mass_mₑ": 16, "effective_density_of_conduction_states_at_300_K_per_cm3": 1.6e+21, "conduction_bottom_at": "zone-boundary point k = (0.5, 0.5, −0.5)", "distance_to_the_next_conduction_band_of_its_spin_eV": 0.0, "distance_to_the_conduction_bottom_of_the_other_spin_eV": 0.77, "hole_mass_mₑ": 20, "hole_masses_by_direction_mₑ": {"along a": 12, "along b": 19, "normal to the ab plane": "over 50"}, "hole_density_of_states_mass_mₑ": 7.4, "effective_density_of_valence_states_at_300_K_per_cm3": 5.1e+20, "valence_top_at": "zone-boundary point k = (0, 0.5, 0.5)", "distance_to_the_next_valence_band_of_its_spin_eV": 0.0, "distance_to_the_valence_top_of_the_other_spin_eV": 1.58}, "ground_state": {"method": "r²SCAN+rVV10", "program": "dft", "energy_above_hull_meV_per_atom": 44, "magnetic_order": "ferromagnetic", "kind_of_order_is_decided_in_this_method": false}, "notes_on_the_results": {"notes": ["Electrons, whose edge lies at the zone-boundary point k = (0.5, 0.5, −0.5): 110 mₑ along b, 140 at 8° from a and 370 at 8° from the normal to the ab plane, with a harmonic mean of 160. Their density-of-states mass, that of one band with both spins which would hold as many carriers as all their valleys do, is 15.9 mₑ. Two bands of one spin meet at the edge, to within 5 meV. The other spin's edge lies about 0.77 eV higher.", "Holes, whose edge lies at the zone-boundary point k = (0, 0.5, 0.5): 12.4 mₑ along a, 18.7 along b and 78 normal to the ab plane, with a harmonic mean of 20.4. Their density-of-states mass, that of one band with both spins which would hold as many carriers as all their valleys do, is 7.40 mₑ. Two bands of one spin meet at the edge, to within 5 meV. The other spin's edge lies about 1.58 eV lower.", "HSE06 puts the conduction bottom near k = (0.51, 0, −0.12), so the electrons' masses may differ from these.", "The gap of these bands, 1.88 eV, is well under HSE06's, 3.64, so their edges may be other states than the real ones, or have other shapes.", "The remaining notes are on the crystal's structure and ground state.", "The magnetic order is undecided, since the lowest states are too close to rank with confidence. The spins lie 7.6 Å or more apart and hardly couple, so they would be paramagnetic at all but the lowest temperatures."], "on_the_method": {"known_error": "We have no test on magnets or on bands as narrow as its electrons' and holes', whose masses depend strongly on the functional, and whose real carriers often hop as small polarons."}}, "run_times": {"this_property": ["r²SCAN+rVV10 single point with band energies, 4 runs (20 atoms, 60 k-points, spin-polarised): from 5.5 min (bands at 26 k-points) to 17 min (bands at 118 k-points) on 16 vCPUs (Intel Xeon), summing to 38 min.", "BoltzTraP2, band interpolation and Boltzmann transport (20 atoms, 14 bands, 104 irreducible k-points): 4 s on 4 vCPUs (Intel Xeon).", "Together these used 10 vCPU-hours."]}}